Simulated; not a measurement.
{"formula": "CuCrTiS4", "space_group": "P2", "property": "band gap", "method": {"name": "HSE06, without phonons or spin–orbit coupling", "program": "dft", "known_error": "In our tests on 44 magnetic insulators of 3d metals, HSE06 missed the measured gap, mostly an edge of absorption, by 0.7 eV on average, and was usually too wide."}, "notes": ["Whether the gap is direct is judged in the zone of the magnetic cell, which is twice as large as the crystal's primitive cell and folds its bands.", "HSE06 can open a false gap in a magnetic chalcogenide, pnictide or intermetallic compound of V, Cr, Fe, Co or Ni that is really a metal, or make a real gap far too wide: in one of our tests three times the measured one.", "The remaining notes are on the crystal's structure and ground state.", "r²SCAN can choose the wrong magnetic order, or give one to a crystal that really has none."], "caution": "The crystal's structure or ground state is in some doubt; see the notes after the results.", "values": {"band_gap_eV": 1.01, "gap_type": "indirect", "least_direct_gap_eV": 1.1}, "structure": {"cell": {"a": 5.88, "b": 6.97, "c": 5.931, "beta": 95.29}, "sites": [["Cu", "1a", 0, 0, 0], ["Cu", "1a", 0, 0.4775, 0], ["Cr", "1c", 0.5, 1.0545, 0], ["Cr", "1d", 0.5, 0.3154, 0.5], ["Ti", "1c", 0.5, 0.5508, 0], ["Ti", "1d", 0.5, 0.8214, 0.5], ["S", "2e", 0.2598, 0.8091, 0.8153], ["S", "2e", 0.2653, 0.3039, 0.812], ["S", "2e", 0.2643, 0.5599, 0.3147], ["S", "2e", 0.2674, 0.0622, 0.3117]], "relaxed_in": "r²SCAN", "starting_structure": "a calculated one from the Materials Project"}, "ground_state": {"method": "r²SCAN", "program": "dft", "energy_above_hull_meV_per_atom": 88, "band_gap_eV": 0.43, "magnetic_order": "antiferromagnetic"}, "notes_on_the_results": {"notes": ["The remaining notes are on the crystal's structure and ground state.", "The crystal's relaxation moved far from the starting structure.", "The crystal lies 88 meV per atom above another structure of this formula, one from the Materials Project in space group Imma."]}, "run_times": {"this_property": ["HSE06 single point with band energies (28 atoms, 16 k-points, bands at 2 k-points, spin-polarised): 3.3 min on 16 vCPUs (Intel Xeon)."]}}